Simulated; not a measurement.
{"formula": "HfCoSi3", "space_group": "Cmmm", "property": "optical response and colour of a metal", "method": {"name": "r²SCAN", "program": "dft", "known_error": "In our tests on 21 metals, its reflectance near 633 nm missed the measured one by 4 percentage points in the median, but by 19 to 28 in copper, TiN and AuAl₂, and in an earlier test by 38 in VN."}, "notes": ["The spectrum is that of independent particles, without local fields or spin–orbit coupling. The free electrons' damping isn't calculated, but taken as 0.1 eV. The transitions between bands are smeared by 0.1 eV, and their lifetimes, which would smooth peaks and dips, are left out.", "A reflectance is a flat surface's at normal incidence, and the colour is that of its mirror reflection in daylight. They and ε are means over polarisations. The film is free-standing and has that mean ε, and the sunlight is AM1.5G. The sphere is far smaller than the wavelength, and a value for a range is a mean over photon energy.", "The lowest plasmon is taken as the first energy at which ε₁ rises through zero with an ε₂ under 2, or under 5 if that zero is sharp. The strongest peak of energy loss can lie far higher. Over 8 eV ε₁ often grazes zero, so the plasmon can be many eV wide, and another zero could have counted. Its energy hasn't been tested against measurement.", "The remaining notes are on the crystal's structure and ground state.", "r²SCAN puts the magnetic metals Cr, Fe and Co too low in energy beside many of their compounds, so one that has been made can seem unstable, most of all where that element is among its competing phases."], "structure": {"cell": {"a": 3.818, "b": 20.381, "c": 3.752}, "sites": [["Hf", "4i", 0, 0.1713, 0], ["Co", "4j", 0, 0.3866, 0.5], ["Si", "4i", 0, 0.442, 0], ["Si", "4j", 0, 0.0584, 0.5], ["Si", "4j", 0, 0.2823, 0.5]], "relaxed_in": "r²SCAN", "starting_structure": "a calculated one from the Alexandria database"}, "values": {"unscreened_plasma_energy_of_free_electrons_eV": 3.79, "least_unscreened_plasma_energy_over_polarisations_eV": 2.19, "polarisation_of_plasmon_and_onset": "along c", "lowest_plasmon_eV": 19.78, "interband_onset_eV": null, "reflectance_percent": {"450 nm": 48, "550 nm": 49, "633 nm": 48, "650 nm": 48}, "permittivity_at_633_nm": {"ε1": 10, "ε2": 18}, "interband_ε2": {"0.5 eV": 44, "0.75 eV": 31, "1 eV": 21, "1.25 eV": 19, "1.5 eV": 15, "2 eV": 19, "3 eV": 16, "5 eV": 15}, "colour_CIELAB": {"L*": 75, "a*": 0, "b*": 1, "C*": 1}, "sunlight_absorbed_by_an_opaque_piece_percent": 48, "daylight_through_a_10_nm_film_percent": 23, "width_of_hyperbolic_range_eV": 0.0, "absorption_of_a_small_sphere_in_water_um2_per_um3": {"400 to 700 nm": 11, "700 to 1350 nm": 5.5}, "mean_interband_ε2_from_800_to_2500_nm": 25}, "ground_state": {"method": "r²SCAN", "program": "dft", "energy_above_hull_meV_per_atom": 35, "magnetic_order": "none"}, "notes_on_the_results": {"notes": ["The free electrons' plasma energy is 3.79 eV (4.2 along a, 2.2 along b and 4.5 along c). The plasmon is given for light polarised along c, where the crystal conducts best. That polarisation's ε₁ first rises through zero at 1.32 eV, but with an ε₂ of 15 that is too damped to count as a plasmon. The lowest zero that is sharp, or has little loss, is the plasmon at 19.78 eV.", "Up to 8 eV, the mean ε₂ of the transitions between bands has a local peak of 19 at 2.1 eV. For light polarised along c, the ε₂ of the transitions between bands is already over 1 at 0.3 eV, the lowest energy that is looked at, so no onset is given. A clear window, in which it stays under 1 just above the plasmon, is looked for only where the plasmon lies under 5 eV.", "At 633 nm, depending on the polarisation, it reflects 48% along a, 47% along b and 50% along c, a contrast of 3 points.", "The absorption of a small sphere of it in water has no strong, clear peak between 0.5 and 5 eV, but rises to 34 μm² per μm³ by 5 eV. The sphere's plasmon needs ε₁ near −3.5 and a small ε₂.", "From 0.39 eV to 1.53 eV, ε₁ is negative for one polarisation and positive for another, and that is the widest of several such stretches. But to count as hyperbolic it has to be larger in size than ε₂ in both, and no such range is 0.05 eV wide. Within that stretch it comes nearest at 0.80 eV, where ε is −13 + 45i along a, 11 + 15i along b and −26 + 36i along c."]}, "run_times": {"this_property": ["r²SCAN single point with independent-particle optics (10 atoms, 480 k-points, 66 empty bands, k·p interpolation between the k-points): 25 min on 4 vCPUs (AMD EPYC)."]}}